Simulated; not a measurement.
{"material": "amorphous SiO₂/largely crystalline HfO₂ with an oxide layer of 75% Tc and 25% Ge", "family": "dipole layers between amorphous silica and largely crystalline hafnia", "design": {"dopant": "Ge", "codopant": "Tc", "share": 75}, "added_cations_1e14_per_cm2": {"Ge": 1.81, "Tc": 5.44}, "method": "Learned potentials made this structure. NEP89 quenched the two films, and PET-MAD relaxed them, and then, with every mass set to 25 u, melted the middle of the stack at 5000 K, held it at 3200 K for 4.5 ps, cooled it to 1400 K in 9 ps and then to 100 K, and relaxed it. r²SCAN at 500 eV (PAW, Γ point, dipole correction) then relaxed it for up to 12 steps, towards 0.12 eV/Å. Atoms tagged 0 stayed where the potentials put them, and those tagged 2 moved as one body. The undoped stacks' and crystalline oxides' values were calculated beforehand in the DFT code, with the same PAW files. A threshold shift is the vacuum step of a blank, which is the same stack with a layer of HfO₂, less this stack's. In trials with Tc alone, no chain of bonds joined the silica to the hafnia in 8 of 11 cells. The shift of such a cell is that of two separate faces with the oxide between them, and not of a bonded gate stack.", "check_against_measurements": "This method missed its check: for six elements, differences between mean shifts were 0.32 V off, where 0.25 was allowed and predicting no change gives 0.44. That supports a large change's direction, and not its size. The other quantities are unchecked. No measured shift was compared for Ge. No measured shift was compared for Tc.", "limits": "There is no silicon channel, gate metal or fixed charge, and the layer was put at the interface by hand. The potentials have no explicit long-range electrostatics. PET-MAD's energies favour large dipoles more than r²SCAN's do, so it probably exaggerates differences between layers. The slab's free faces can set its gap. The melt's height is fixed by an assumed volume for each oxide, which the added thickness mostly repeats.", "note": "This is one small glass. Its step scatters from glass to glass by 0.6 to 1.2 V, depending on the layer, so only the mean of many is a prediction. A state's shares are as the DFT code divides it among the atoms, and another division would give other shares.", "zero_of_the_shifts": "The blank only adds HfO₂ to HfO₂, which should shift nothing, yet its vacuum step lies 0.26 ± 0.05 V from that of the stack with no layer, for an unknown cause. So the zero of these shifts is unsure by about that much, and those from the blank were mostly more negative than the measured ones.", "r2SCAN": {"vacuum_step_hafnia_less_silica_eV": -0.603, "slab_gap_eV": 0.325, "highest_filled_state_shares": {"O": 0.95, "Si": 0.0, "Hf": 0.05, "Tc": 0.01, "Ge": 0.0}, "lowest_empty_state_shares": {"O": 0.48, "Si": 0.01, "Hf": 0.0, "Tc": 0.51, "Ge": 0.01}, "threshold_shift_V": -1.293, "largest_force_left_eV_per_angstrom": 0.12, "dopants": {"Ge": {"effective_coordination_number": 3.94, "oxygen_bond_angstrom": 1.742, "share_of_its_oxygens_on_Si": 0.57, "share_of_its_oxygens_on_Hf": 0.14}, "Tc": {"effective_coordination_number": 4.06, "oxygen_bond_angstrom": 1.739, "share_of_its_oxygens_on_Si": 0.07, "share_of_its_oxygens_on_Hf": 0.56}}, "Si_O_Si_bridges": 44, "oxygens_on_one_Si": 8, "O_O_bonds": 0}, "structure_from_the_learned_potentials": {"cell_angstrom": [10.5, 10.5, 32.0], "elements": "O O O O Si Si O Si Si Si Si O O Si O O O O Si O O O Si O O O Si Si O Si Si Si Si O O O O Si O O O Si O Si O O O O Si O O O O O O Si Si O Si O O O O O Si O O O O Si O O Hf O O O O O O O O O O O O O O Hf O Hf O Hf O O Hf O O O O O Hf Hf O Hf O O O O O Hf O Hf Hf Hf O Hf O Hf O Hf O O O O O O Hf Hf Hf O Hf O O O Hf Hf Hf O O O O Hf Hf O O O O O O O O Tc O O O Tc O O Tc Ge Ge O O O O O Tc O O O Tc O O Tc O O O", "tags": "111001101011111101001001001001000101011101111011100000110100111010100101112111121122211222112212121121212222222112221212121211122212112121121112111111111111111111111111111111111", "positions_angstrom": [[1.563, 3.117, 10.693], [0.143, 7.197, 13.346], [3.07, 7.9, 13.577], [1.158, 9.436, 7.496], [10.282, 9.322, 8.302], [6.63, 6.002, 12.721], [4.19, 0.687, 20.408], [3.871, 9.848, 6.81], [0.553, 2.114, 11.528], [7.702, 5.45, 6.761], [3.83, 0.215, 9.686], [4.14, 7.092, 11.049], [1.19, 5.829, 11.153], [9.122, 7.704, 12.89], [5.254, 1.99, 12.371], [9.81, 1.827, 10.513], [6.388, 6.367, 6.562], [0.808, 0.581, 12.083], [8.786, 3.986, 9.154], [4.925, 8.612, 6.64], [10.236, 4.575, 9.453], [4.45, 1.598, 9.131], [5.206, 7.167, 7.323], [8.248, 0.537, 15.088], [5.641, 7.363, 8.888], [8.546, 9.056, 5.722], [3.958, 6.886, 12.643], [4.771, 2.083, 7.618], [7.656, 3.997, 6.027], [1.214, 4.6, 10.079], [1.164, 9.407, 5.884], [3.706, 4.853, 8.218], [9.131, 0.048, 6.125], [4.786, 4.988, 9.45], [3.899, 6.18, 7.282], [7.996, 3.482, 10.513], [9.299, 10.493, 7.754], [8.291, 1.962, 11.081], [6.535, 10.293, 12.967], [5.422, 6.91, 13.33], [9.624, 7.906, 7.841], [1.178, 9.956, 10.947], [1.559, 8.472, 11.472], [8.039, 0.138, 13.552], [4.82, 10.246, 10.893], [0.422, 7.996, 5.476], [2.374, 0.318, 10.318], [6.579, 6.151, 11.098], [5.31, 6.383, 10.124], [3.931, 3.467, 7.386], [6.352, 2.299, 7.486], [4.395, 0.877, 6.575], [0.125, 0.099, 5.418], [2.744, 9.601, 5.625], [8.859, 9.246, 13.276], [0.182, 3.267, 14.391], [9.46, 7.758, 6.206], [9.528, 7.517, 11.289], [7.792, 2.586, 6.832], [8.871, 6.288, 5.986], [5.628, 7.161, 18.841], [8.445, 1.485, 12.655], [7.981, 6.649, 13.318], [8.246, 1.367, 5.843], [5.898, 0.634, 11.725], [8.867, 2.793, 8.044], [0.236, 3.029, 12.802], [2.251, 5.004, 8.917], [7.91, 5.144, 8.367], [0.585, 7.188, 11.742], [3.472, 9.816, 8.398], [0.029, 9.642, 9.85], [5.329, 7.967, 22.642], [2.31, 3.823, 17.232], [1.47, 9.423, 26.579], [7.094, 4.34, 21.478], [1.67, 0.679, 21.68], [9.607, 7.692, 20.252], [6.974, 1.848, 20.4], [6.712, 5.925, 26.582], [6.858, 7.537, 20.947], [6.986, 9.973, 20.234], [1.784, 7.673, 24.762], [9.528, 9.428, 26.529], [9.524, 5.932, 26.536], [8.968, 3.234, 17.566], [3.213, 9.23, 22.88], [5.565, 0.675, 26.15], [4.315, 4.182, 24.569], [8.157, 5.928, 25.06], [5.609, 1.943, 22.625], [9.14, 7.835, 22.376], [4.314, 0.675, 24.564], [7.04, 4.177, 24.766], [5.674, 5.745, 20.453], [7.039, 0.676, 24.766], [2.625, 5.894, 22.949], [4.27, 5.935, 26.527], [8.608, 5.986, 22.931], [2.32, 9.879, 15.004], [5.568, 4.177, 26.154], [5.646, 3.942, 22.804], [7.038, 7.677, 24.768], [9.157, 4.104, 22.166], [1.788, 0.675, 24.762], [9.567, 0.676, 24.576], [9.526, 2.426, 26.531], [6.713, 9.427, 26.582], [1.785, 4.179, 24.756], [2.902, 9.424, 25.046], [4.271, 9.428, 26.519], [7.894, 3.322, 19.174], [7.256, 0.731, 22.131], [0.322, 0.675, 26.157], [9.566, 4.179, 24.577], [5.564, 7.676, 26.154], [4.177, 7.43, 21.167], [0.323, 4.176, 26.157], [5.75, 6.021, 22.803], [0.32, 7.674, 26.16], [2.625, 0.964, 17.22], [1.469, 5.921, 26.58], [8.075, 9.374, 22.956], [1.469, 2.428, 26.573], [3.407, 5.986, 15.491], [4.4, 2.618, 18.585], [2.208, 4.106, 22.032], [2.905, 5.926, 25.048], [8.155, 9.427, 25.058], [4.272, 2.427, 26.518], [2.25, 7.609, 21.996], [6.713, 2.426, 26.578], [3.817, 3.285, 14.368], [1.509, 7.758, 16.268], [8.157, 2.426, 25.056], [3.921, 0.68, 22.324], [2.904, 2.428, 25.044], [0.228, 10.292, 16.76], [9.055, 5.136, 20.001], [9.567, 7.673, 24.576], [0.487, 8.378, 22.323], [7.972, 2.269, 16.094], [5.712, 0.93, 19.156], [4.314, 7.675, 24.566], [0.417, 5.224, 21.507], [6.509, 4.711, 19.016], [0.205, 6.043, 18.172], [7.053, 1.021, 10.615], [6.882, 1.889, 17.824], [9.432, 0.355, 21.445], [5.714, 9.626, 18.168], [1.532, 0.528, 16.024], [6.349, 4.47, 13.102], [6.32, 2.642, 15.116], [1.19, 4.512, 14.69], [2.959, 7.775, 15.45], [2.046, 3.527, 20.023], [8.079, 8.204, 18.254], [10.454, 6.233, 19.808], [5.461, 3.096, 13.722], [2.865, 4.724, 14.352], [0.515, 2.861, 22.312], [3.868, 5.342, 18.88], [0.963, 1.945, 15.073], [3.256, 5.427, 12.803], [4.289, 4.354, 21.357], [3.163, 3.809, 18.671], [9.218, 3.388, 14.924], [1.653, 6.845, 20.206], [9.408, 2.827, 20.546], [0.228, 1.412, 21.025], [4.195, 8.455, 16.326], [8.174, 2.442, 22.98], [6.708, 8.497, 19.144], [5.659, 9.957, 22.483], [0.54, 1.238, 19.386], [3.062, 2.514, 22.939]]}, "structure_after_r2SCAN": {"cell_angstrom": [10.5, 10.5, 32.0], "elements": "O O O O Si Si O Si Si Si Si O O Si O O O O Si O O O Si O O O Si Si O Si Si Si Si O O O O Si O O O Si O Si O O O O Si O O O O O O Si Si O Si O O O O O Si O O O O Si O O Hf O O O O O O O O O O O O O O Hf O Hf O Hf O O Hf O O O O O Hf Hf O Hf O O O O O Hf O Hf Hf Hf O Hf O Hf O Hf O O O O O O Hf Hf Hf O Hf O O O Hf Hf Hf O O O O Hf Hf O O O O O O O O Tc O O O Tc O O Tc Ge Ge O O O O O Tc O O O Tc O O Tc O O O", "tags": "111001101011111101001001001001000101011101111011100000110100111010100101112111121122211222112212121121212222222112221212121211122212112121121112111111111111111111111111111111111", "positions_angstrom": [[1.564, 3.098, 10.698], [0.153, 7.152, 13.288], [3.083, 7.821, 13.611], [1.158, 9.436, 7.496], [10.282, 9.322, 8.302], [6.643, 5.908, 12.72], [4.544, 0.079, 20.372], [3.871, 9.848, 6.81], [0.547, 2.099, 11.527], [7.702, 5.45, 6.761], [3.824, 0.217, 9.68], [4.139, 7.027, 11.09], [1.253, 5.8, 11.148], [9.131, 7.62, 12.799], [5.272, 1.945, 12.376], [9.813, 1.81, 10.499], [6.388, 6.367, 6.562], [0.807, 0.568, 12.08], [8.786, 3.986, 9.154], [4.925, 8.612, 6.64], [10.237, 4.564, 9.473], [4.45, 1.598, 9.131], [5.206, 7.167, 7.323], [8.329, 0.353, 14.989], [5.641, 7.363, 8.888], [8.546, 9.056, 5.722], [3.962, 6.782, 12.68], [4.771, 2.083, 7.618], [7.656, 3.997, 6.027], [1.224, 4.577, 10.077], [1.164, 9.407, 5.884], [3.706, 4.853, 8.218], [9.131, 0.048, 6.125], [4.79, 4.98, 9.441], [3.899, 6.18, 7.282], [8.0, 3.466, 10.507], [9.299, 10.493, 7.754], [8.288, 1.937, 11.051], [6.542, 10.224, 12.905], [5.422, 6.772, 13.366], [9.624, 7.906, 7.841], [1.179, 9.947, 10.942], [1.568, 8.458, 11.456], [8.059, 0.043, 13.449], [4.81, 10.227, 10.873], [0.422, 7.996, 5.476], [2.367, 0.319, 10.31], [6.568, 6.099, 11.1], [5.31, 6.369, 10.125], [3.931, 3.467, 7.386], [6.352, 2.299, 7.486], [4.395, 0.877, 6.575], [0.125, 0.099, 5.418], [2.744, 9.601, 5.625], [8.875, 9.178, 13.088], [0.132, 3.185, 14.403], [9.46, 7.758, 6.206], [9.555, 7.407, 11.209], [7.792, 2.586, 6.832], [8.871, 6.288, 5.986], [6.069, 6.461, 18.785], [8.437, 1.435, 12.616], [7.999, 6.583, 13.272], [8.246, 1.367, 5.843], [5.901, 0.604, 11.694], [8.867, 2.793, 8.044], [0.214, 3.011, 12.803], [2.251, 5.004, 8.917], [7.91, 5.144, 8.367], [0.612, 7.155, 11.691], [3.472, 9.816, 8.398], [0.025, 9.628, 9.854], [5.696, 7.282, 22.607], [2.698, 3.382, 17.114], [1.829, 8.72, 26.541], [7.444, 3.599, 21.447], [2.027, -0.037, 21.678], [9.944, 6.99, 20.206], [7.32, 1.134, 20.348], [7.072, 5.221, 26.544], [7.221, 6.883, 20.904], [7.376, 9.289, 20.155], [2.144, 6.969, 24.724], [9.887, 8.724, 26.491], [9.883, 5.228, 26.498], [9.282, 2.596, 17.555], [3.57, 8.536, 22.84], [5.924, -0.028, 26.112], [4.674, 3.479, 24.531], [8.516, 5.225, 25.022], [5.995, 1.244, 22.595], [9.473, 7.131, 22.314], [4.674, -0.028, 24.526], [7.4, 3.474, 24.728], [6.052, 5.079, 20.436], [7.399, -0.027, 24.728], [2.968, 5.182, 22.908], [4.63, 5.232, 26.489], [8.964, 5.285, 22.891], [1.952, 9.636, 14.901], [5.928, 3.473, 26.116], [5.943, 3.236, 22.764], [7.398, 6.973, 24.73], [9.507, 3.409, 22.138], [2.147, -0.028, 24.724], [9.926, -0.027, 24.538], [9.886, 1.723, 26.493], [7.073, 8.723, 26.544], [2.144, 3.475, 24.718], [3.262, 8.721, 25.008], [4.631, 8.724, 26.481], [8.234, 2.652, 19.205], [7.629, 0.033, 22.108], [0.681, -0.029, 26.119], [9.925, 3.475, 24.539], [5.924, 6.972, 26.116], [4.534, 6.738, 21.142], [0.682, 3.472, 26.12], [6.125, 5.32, 22.73], [0.679, 6.97, 26.122], [2.52, 0.65, 17.095], [1.828, 5.218, 26.542], [8.415, 8.665, 22.919], [1.829, 1.725, 26.535], [3.304, 5.948, 15.501], [4.636, 1.954, 18.506], [2.576, 3.416, 21.969], [3.264, 5.223, 25.011], [8.514, 8.723, 25.02], [4.631, 1.724, 26.48], [2.592, 6.918, 21.987], [7.073, 1.723, 26.54], [3.897, 3.227, 14.412], [1.174, 7.518, 16.093], [8.516, 1.723, 25.018], [4.276, -0.008, 22.292], [3.263, 1.724, 25.006], [0.008, 10.224, 16.79], [9.4, 4.438, 20.017], [9.926, 6.97, 24.538], [0.825, 7.662, 22.275], [8.056, 2.001, 16.085], [6.036, 0.28, 19.101], [4.673, 6.971, 24.528], [0.781, 4.554, 21.483], [6.858, 4.032, 18.986], [0.559, 5.31, 18.157], [7.048, 1.004, 10.58], [7.071, 1.374, 17.767], [9.778, -0.362, 21.38], [5.991, 8.974, 18.094], [1.318, 0.349, 15.976], [6.418, 4.372, 13.113], [6.367, 2.474, 15.138], [1.193, 4.375, 14.756], [2.694, 7.655, 15.437], [2.36, 2.987, 19.901], [8.427, 7.621, 18.171], [10.815, 5.531, 19.793], [5.538, 3.001, 13.758], [2.856, 4.585, 14.386], [0.902, 2.164, 22.252], [4.284, 4.728, 18.864], [0.882, 1.8, 15.017], [3.222, 5.344, 12.857], [4.631, 3.669, 21.291], [3.507, 3.246, 18.578], [9.17, 3.312, 14.932], [1.99, 6.206, 20.163], [9.777, 2.104, 20.522], [0.588, 0.702, 21.005], [3.684, 8.446, 16.508], [8.568, 1.722, 22.94], [7.041, 7.87, 19.06], [6.011, 9.268, 22.408], [0.944, 0.536, 19.377], [3.469, 1.855, 22.893]]}, "run_times": ["melt and quench of 2 cells with the learned potential PET-MAD, 64 runs (177 atoms): 2,318 to 9,558 s each on 4 vCPUs (AMD EPYC, Intel Xeon).", "r²SCAN relaxation, 124 runs (177 atoms): 171 to 2,116 s each on 16 vCPUs (AMD EPYC, Intel Xeon).", "HSE06 single point, 3 runs (177 atoms): 938 to 993 s each on 16 vCPUs (AMD EPYC)."]}